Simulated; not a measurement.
{"title": "A matched pair for the selective deposition of HfO₂: HfCp₂Cl₂, with AcOH as the inhibitor, on Cu(111) and on SiO₂", "precursor": "HfCp₂Cl₂ [dichlorobis(cyclopentadienyl)hafnium]", "inhibitor": "AcOH [acetic acid]", "co-reactant": "H₂O [water]", "series": ["Selective deposition: each precursor, after AcOH [acetic acid], on two surfaces. The first is bare Cu(111), and the second is amorphous SiO₂ with 4.1 OH per nm²", "Selective deposition: HfCp₂Cl₂ [dichlorobis(cyclopentadienyl)hafnium], after each inhibitor, on two surfaces. The first is bare Cu(111), and the second is amorphous SiO₂ with 4.1 OH per nm²"], "method": "Plane-wave PAW DFT, on periodic slabs. Learned potentials quenched any glass and proposed the poses and paths, and r²SCAN+rVV10 refined the lowest, so it gives the structures, bond lengths and charges. The other functionals' energies are single points on those structures, with hybrids only where the slab has a gap. A lower pose or path may exist, and only a few sorts of first reaction were searched. On a layer those were up to three sorts at what is left of the surface, and one attack on the inhibitor.", "known_errors": "Such calculations failed our test of whether they predict a measured selectivity. A kinetic rule, which we fixed beforehand, turned their energies into a call of growth on one surface, on the other, or with no selectivity. It was right for 22 of 50 published cases (44%), where always saying “no selectivity” is right for 25. Of the 25 selective cases it got 6 and had 3 backwards, and it called 9 of the other 25 selective. Where all the functionals agreed it was right for 19 of 38. On 24 further cases it got 11, as does that same guess. This tests the slabs, the energies and that rule together, and says nothing of any one energy's accuracy. The simpler comparisons of rates that are given here weren't tested themselves, and neither they nor the methods' agreement should be read as a forecast of whether or where a film grows. Each surface is one small, ideal patch, which is taken to stay as it is. A rate is that of the most reactive site that was found, however scarce, so a face with few such sites can seem as reactive as one with many. Steps, grain boundaries, dirt, later reactions, the precursor's decomposition in the gas and the growth of nuclei are left out, so a ratio of first steps' rates isn't a film's selectivity. This method's transition states missed our check against measurements: r²SCAN+rVV10 put 18 of 19, mostly of small molecules on silicon and metals, lower against the gas than experiments do, and was off by 0.38 eV on average (76% of their mean size, or 3.7 decades in a rate at 250 °C), and rev-vdW-DF2 by 0.30 eV (59%). A second check judged r²SCAN+rVV10's mean errors by pass marks that we fixed beforehand. Its measurements are mostly of small molecules, and its desorptions mostly of weakly bound ones, near 200 K. The 55 free-energy barriers to desorption from metals were 22% off, mostly too high, which passes, but is no better than guessing one value for all (rev-vdW-DF2 was 30% off, mostly too low, and misses). Without Au and Ag r²SCAN+rVV10's error is 32%, which would miss. The 31 on bare oxides and graphite were 18% off, which passes (rev-vdW-DF2 was 29% off, and misses). The 20 prefactors of desorption were 1.5 decades off, mostly too high, which only just passes, but is no better than guessing one value for all. The 16 free-energy barriers to a first reaction on metals were 26% off, mostly too low, which misses (rev-vdW-DF2 was 26% off, mostly too low, and misses). The 14 free-energy barriers to a layer's decomposition on metals were 51% off, mostly too high, which misses, and is no better than guessing one value for all (rev-vdW-DF2 was 50% off, and misses). The worst was four times too high, in a perfect layer that left its fragments no free site, and 3 more layers gave no value. The 10 chances that a precursor reacts at a collision were 4.2 decades off, too high in 8, which misses, and is no better than guessing one value for all (rev-vdW-DF2 was 4.0 decades off, too high in 8, and misses). About half of those references are our estimates from the dose that saturates a face, whereas the calculation is for its best site. The 12 chances that H₂ or CH₄ reacts at a collision with a metal were 1.6 decades off, too high in 12, which passes (rev-vdW-DF2 was 1.0 decades off, too high in 10, and passes). The 43 full layers' densities were 27% off, which misses. On metals the outcome was right for 42 of 43 molecules that react on heating, and 18 of 27 that leave whole, which misses. Another 5 of its slowest cases hadn't ended. No rate was checked for a precursor of Mo, Ru or Hf, on a native oxide, or for any precursor on a layer. The SiO₂ slab isn't in its lowest form. The values here count from the slab as it was prepared, unless they say otherwise.", "definitions": "Energies are electronic ones, in eV, with no zero-point term. A binding energy, a top and a reaction energy count from the surface and the molecule apart, and are negative where they lie lower. A reaction's top is its highest saddle, or what stands in for one, and its products may lie higher still. Its barrier is that top above the whole molecule's bound state, as it's given. No barrier was searched between that state and the gas or a path's start, so the desorption barrier is taken as the binding's size. A reaction's values are those of the site where its path was followed, and its product may lie lower at another. A table of the fastest reaction's rates takes each method's own fastest at each temperature. But on a layer each reaction's way in from the gas was followed too, and gives the top where it's the harder step. A layer's loss counts from the intact layer, with any co-reactant apart. It's that of one of the better-held molecules, so a weaker one may go sooner, and the last ones later. A method that has no value for it is given r²SCAN+rVV10's in the fates. Those and the uptakes are a freshly dosed layer's, before any co-reactant. A star marks what is bound to the surface, and ·H a molecule or ligand that has taken up a hydrogen.", "rates": {"about": "Rates are by transition-state theory, from each named method's energies on r²SCAN+rVV10's structures, with a value for each temperature. The spread is the range of the methods' logarithms. rev-vdW-DF2 and optB88-vdW are close kin, so their agreement shows little. Gases are ideal, with their translation, rigid rotation, symmetry number and spin. Calculated vibrations are r²SCAN+rVV10's harmonic ones, of the whole molecule and of the surface's light atoms that it engages. A small imaginary one counts as real, and any under 50 cm⁻¹ is raised to that. Estimated vibrations come from a rule of ours, which turns a gas's rigid motions into soft vibrations and is fitted to calculated ones, so their prefactors are only typical ones. On 919 calculated states, most of them outside that fit, it misses the free energy's thermal part by 12% on average (about 13-fold in a rate at 280 °C), and by far more with bulky ligands, so it's shifted to match a like calculated state where there is one. For a bulky precursor that is bonded or reacting on an insulator's layer, that shift instead comes from fits of ours to how tightly its structure is held, made on about 4,000 calculated states. With each face left out in turn, they miss those states' thermal part by 5% on average (about threefold in a rate at 250 °C). They're less sure in the most crowded states, and at a top that is no saddle. On a conductor's layer the same fits are used, and are less sure, since they were made on insulators. They're corrected there by half of their mean miss on the clean face, for that precursor or else for others. Every site is taken to cover 0.2 nm², to match the calculated one, to ignore its neighbours and to trap each molecule that strikes it while it's empty. Desorption follows from that by detailed balance. “At once” marks a constant over kT/h, about 10¹³ s⁻¹, where this theory fails and no spread is given. A reaction's rate is how fast an unreacted site is converted for good, if that were its only reaction. A product can fall back until its by-product leaves, or until a further step uses it up, which is assumed to take a second. Only the time that a site spends unreacted is counted, so a rate can exceed that step's. A layer's group that leaves as a molecule counts as lost only once it's in the gas. An H atom that splits off an arriving molecule on a metal is assumed not to return. The rate includes the wait for a molecule, so it can't exceed the collisions, and methods that all reach that limit may still differ on the barrier. Tunnelling, other conformers and a weakly bound molecule's free gliding are left out, so the spread isn't the whole error. These are single steps on an ideal face, and not rates of growth.", "celsius": [150, 250, 350], "pressures_Pa": {"precursor": 10, "inhibitor": 100, "co-reactant": 100}}, "surfaces": {"Cu(111)": {"is": "bare Cu(111)", "work_function_eV": {"r²SCAN+rVV10": 4.93}}, "SiO₂": {"is": "amorphous SiO₂ with 4.1 OH per nm²", "note": "This is one patch of 1.5 nm² of one glass, whose sites differ from each other and from other patches'. It has strained small rings, and hollows about 5 Å deep.", "its_form_here": "These are the values of another form of the surface, 0.02 eV below the prepared one in r²SCAN+rVV10, to which it relaxed once a molecule was taken off.", "slab's_band_edges_from_the_vacuum_eV": {"r²SCAN+rVV10": {"highest_filled": -7.93, "lowest_empty": -1.73}, "HSE06-D3(BJ)": {"highest_filled": -8.87, "lowest_empty": -1.55}}}}, "precursor_on_the_clean_surfaces": {"Cu(111)": {"cell": "0.88 nm², 64 atoms before the gas, 4×4 k-points and 510 eV", "whole_molecule": {"held_by": "1 bond between its Cl and the face's Cu", "shortest_distances_Å": {"its Cl to the face's Cu": 2.51}, "bader_charge_of_the_bound_molecule_e": -0.02, "binding_energy_eV": {"r²SCAN+rVV10": -1.0, "rev-vdW-DF2": -0.75, "optB88-vdW": -0.94, "spread": "0.25 eV (25%)"}, "vibrations": "calculated", "desorption": {"log10_prefactor_per_second_at_250_C": 17.2, "log10_rate_constant_per_second": {"r²SCAN+rVV10": [6.4, 8.5, 9.9], "rev-vdW-DF2": [9.3, 10.9, 11.9], "optB88-vdW": [7.2, 9.1, 10.4], "spread": [2.9, 2.4, 2.0]}}}, "fastest_reaction_by_r²SCAN+rVV10_at_250_C": {"equation": "HfCp₂Cl₂ → C₁₀H₉Cl₂Hf* + H*, by C–H scission", "doubts": ["Some of these results are doubtful; see the notes after them."], "sort": "scission of one of its C–H bonds", "lengths_at_its_top_Å": {"C–H, parting": 1.64}, "bader_charge_of_the_gas's_atoms_at_its_end_e": -0.86, "reaction_energy_eV": {"r²SCAN+rVV10": -0.9, "rev-vdW-DF2": -0.19, "optB88-vdW": -0.17, "spread": "0.73 eV (81%)"}, "vibrations": "calculated", "log10_prefactor_per_second_at_250_C": 12.1, "notes_on_the_results": {"doubts": ["By r²SCAN+rVV10 at 250 °C its H could return within a second, so its rate holds only if that H is carried off."]}}, "other_reactions": [{"equation": "HfCp₂Cl₂ → Hf(C₅H₅)₂Cl* + Cl*", "r²SCAN+rVV10": {"reaction_energy_eV": -0.88}, "notes_on_the_results": {"doubts": ["At 250 °C its product mostly falls back."]}}, {"equation": "HfCp₂Cl₂ → Hf(C₅H₅)Cl₂* + C₅H₅*", "doubts": ["Some of these results are doubtful; see the notes after them."], "r²SCAN+rVV10": {"reaction_energy_eV": -1.23}, "notes_on_the_results": {"doubts": ["At 250 °C its product mostly falls back.", "A stretch of its way has no located saddle, and a higher one may lie there.", "One of its bonds parts where no saddle was located, so its saddle is that of another stage.", "On its path the molecule comes near its periodic image, so the values include that contact."]}}]}, "SiO₂": {"cell": "1.45 nm², 101 atoms before the gas, 1×1 k-points and 540 eV", "whole_molecule": {"held_by": "1 hydrogen bond between its Cl and the face's H", "shortest_distances_Å": {"its Cl to the face's H": 2.09}, "bader_charge_of_the_bound_molecule_e": 0.07, "binding_energy_eV": {"r²SCAN+rVV10": -1.31, "rev-vdW-DF2": -1.22, "optB88-vdW": -1.56, "HSE06-D3(BJ)": -1.51, "ωB97M-V": -1.39, "spread": "0.34 eV (26%)"}, "vibrations": "calculated", "desorption": {"log10_prefactor_per_second_at_250_C": 18.4, "log10_rate_constant_per_second": {"r²SCAN+rVV10": [4.0, 6.7, 8.6], "rev-vdW-DF2": [5.1, 7.6, 9.3], "optB88-vdW": [1.0, 4.3, 6.6], "HSE06-D3(BJ)": [1.6, 4.8, 7.0], "ωB97M-V": [3.0, 6.0, 7.9], "spread": [4.1, 3.3, 2.7]}}}, "fastest_reaction_by_r²SCAN+rVV10_at_250_C": {"equation": "O–H* + HfCp₂Cl₂ → O–Hf(C₅H₅)₂Cl* + HCl", "sort": "exchange of its Cl with the face's O–H", "lengths_at_its_top_Å": {"O–H, parting": 1.08, "H–Cl, forming": 1.72, "Hf–O, forming": 2.19}, "reaction_energy_with_the_by_product_in_the_gas_eV": {"r²SCAN+rVV10": -0.23, "rev-vdW-DF2": -0.16, "optB88-vdW": -0.34, "HSE06-D3(BJ)": -0.26, "ωB97M-V": -0.26, "spread": "0.18 eV (78%)"}, "desorption_barrier_of_the_by_product_eV": {"r²SCAN+rVV10": 0.3, "rev-vdW-DF2": 0.26, "optB88-vdW": 0.33, "HSE06-D3(BJ)": 0.27, "ωB97M-V": 0.26, "spread": "0.07 eV (23%)"}, "vibrations": "calculated", "log10_prefactor_per_second_at_250_C": 11.3, "notes_on_the_results": {"doubts": ["A path with a saddle 0.41 eV lower was passed over, for its poorer product or its other stages."]}}, "other_reactions": [{"equation": "O–H* + HfCp₂Cl₂ → O–Hf(C₅H₅)Cl₂* + CpH", "r²SCAN+rVV10": {"reaction_energy_with_the_by_product_in_the_gas_eV": -0.76}, "notes_on_the_results": {"doubts": ["A neighbouring proton served, and at the path's end its group hasn't got the reacting group's own in return."]}}]}}, "inhibitor_on_the_clean_surfaces": {"Cu(111)": {"cell": "0.88 nm², 64 atoms before the gas, 4×4 k-points and 540 eV", "whole_molecule": {"held_by": "1 bond between its O and the face's Cu", "shortest_distances_Å": {"its O to the face's Cu": 2.08}, "bader_charge_of_the_bound_molecule_e": -0.03, "binding_energy_eV": {"r²SCAN+rVV10": -0.67, "rev-vdW-DF2": -0.47, "optB88-vdW": -0.52, "spread": "0.20 eV (30%)"}, "vibrations": "calculated", "desorption": {"log10_prefactor_per_second_at_250_C": 16.1, "log10_rate_constant_per_second": {"r²SCAN+rVV10": [9.0, 10.4, 11.3], "rev-vdW-DF2": [11.4, 12.3, 12.9], "optB88-vdW": [10.8, 11.8, 12.5], "spread": [2.4, 1.9, 1.6]}}}, "fastest_reaction_by_r²SCAN+rVV10_at_250_C": {"equation": "AcOH → OAc* + H*, by O–H scission", "doubts": ["Some of these results are doubtful; see the notes after them."], "sort": "scission of its O–H bond", "lengths_at_its_top_Å": {"O–H, parting": 1.51}, "bader_charge_of_the_gas's_atoms_at_its_end_e": -0.95, "reaction_energy_eV": {"r²SCAN+rVV10": -1.16, "rev-vdW-DF2": -0.72, "optB88-vdW": -0.79, "spread": "0.44 eV (38%)"}, "vibrations": "calculated", "log10_prefactor_per_second_at_250_C": 13.1, "notes_on_the_results": {"doubts": ["By r²SCAN+rVV10 at 250 °C its H could return within a second, so its rate holds only if that H is carried off."]}}, "other_reactions": [{"equation": "AcOH → C₂H₃O₂* + H*, by C–H scission", "r²SCAN+rVV10": {"reaction_energy_eV": -0.23}}]}, "SiO₂": {"cell": "1.45 nm², 101 atoms before the gas, 1×1 k-points and 540 eV", "whole_molecule": {"held_by": "2 hydrogen bonds between its O and the face's H and 1 hydrogen bond between its H and the face's O", "shortest_distances_Å": {"its O to the face's H": 1.74, "its H to the face's O": 1.82}, "bader_charge_of_the_bound_molecule_e": 0.03, "binding_energy_eV": {"r²SCAN+rVV10": -1.1, "rev-vdW-DF2": -1.05, "optB88-vdW": -1.18, "HSE06-D3(BJ)": -1.12, "ωB97M-V": -1.06, "spread": "0.13 eV (12%)"}, "vibrations": "calculated", "desorption": {"log10_prefactor_per_second_at_250_C": 17.8, "log10_rate_constant_per_second": {"r²SCAN+rVV10": [5.9, 8.2, 9.7], "rev-vdW-DF2": [6.5, 8.7, 10.1], "optB88-vdW": [4.9, 7.4, 9.0], "HSE06-D3(BJ)": [5.7, 8.0, 9.6], "ωB97M-V": [6.4, 8.6, 10.0], "spread": [1.6, 1.3, 1.1]}}}, "fastest_reaction_by_r²SCAN+rVV10_at_250_C": {"equation": "OH* + AcOH → OAc* + H₂O", "sort": "condensation of its O–H with the face's O–H group", "lengths_at_its_top_Å": {"O–H, parting": 1.17, "Si–O, parting": 1.78, "H–O, forming": 1.22, "Si–O, forming": 1.84}, "reaction_energy_with_the_by_product_in_the_gas_eV": {"r²SCAN+rVV10": 0.02, "rev-vdW-DF2": 0.08, "optB88-vdW": -0.01, "HSE06-D3(BJ)": 0.03, "ωB97M-V": -0.02, "spread": "0.10 eV"}, "the_same_with_the_product_settled_to_a_lower_form_which_the_rates_do_not_use_eV": {"r²SCAN+rVV10": -0.14, "rev-vdW-DF2": -0.14, "optB88-vdW": -0.2, "HSE06-D3(BJ)": -0.17, "ωB97M-V": -0.16, "spread": "0.06 eV (43%)"}, "desorption_barrier_of_the_by_product_eV": {"r²SCAN+rVV10": 0.55, "rev-vdW-DF2": 0.53, "optB88-vdW": 0.59, "HSE06-D3(BJ)": 0.54, "ωB97M-V": 0.48, "spread": "0.11 eV (20%)"}, "vibrations": "calculated", "log10_prefactor_per_second_at_250_C": 12.2}, "other_reactions": [{"equation": "AcOH → OAc* + H*, by O–H scission, opening one of the face's Si–O bonds", "doubts": ["Its top is the highest structure on the lowest way through all that DFT's search calculated, and may be no true saddle.", "Some of these results are doubtful; see the notes after them."], "r²SCAN+rVV10": {"reaction_energy_eV": -0.92}, "notes_on_the_results": {"doubts": ["At 250 °C its product mostly falls back.", "Its top has no imaginary vibration among the atoms that were moved, so it's very flat, or needs more of the face to move."]}}]}}, "inhibitor_layers": {"Cu(111)": {"form": "a layer of C₂H₃O₂ from AcOH, held by O–Cu bonds (AcOH → C₂H₃O₂* + ½ H₂)", "molecules_in_the_cell": 10, "molecules_per_nm2": 6.7, "height_Å": 4.5, "bonds_to_the_face": {"O–Cu": {"for_each_molecule": 2.2, "mean_Å": 2.01}}, "share_of_the_face_hidden_from_above": 0.97, "widest_opening_from_above_Å": 0.6, "widest_opening_with_one_missing_Å": 2.1, "energy_of_adding_the_first_eV": {"r²SCAN+rVV10": -0.81, "rev-vdW-DF2": -0.52, "optB88-vdW": -0.62, "spread": "0.29 eV (36%)"}, "loss_by_heat": {"equation": "C₂H₃O₂* → C₂H₃O* + O*", "doubts": ["An acid's layer on a metal may also decompose by C–H scission, which wasn't searched, and so may go far sooner than this.", "Some of these results are doubtful; see the notes after them."], "reaction_energy_eV": {"r²SCAN+rVV10": 2.23, "rev-vdW-DF2": 2.28, "optB88-vdW": 2.32, "spread": "0.09 eV (4%)"}, "vibrations": "calculated and estimated", "log10_rate_of_crossing_its_top_per_molecule_per_second": {"r²SCAN+rVV10": [-14.0, -8.8, -5.3], "rev-vdW-DF2": [-14.0, -8.8, -5.3], "optB88-vdW": [-14.5, -9.2, -5.6], "spread": [0.5, 0.4, 0.3]}, "notes_on_the_results": {"doubts": ["By r²SCAN+rVV10 at 250 °C its product mostly falls back, so its rate of crossing is an upper limit on its decomposing by this path.", "In C₂H₃O₂* → C₂H₃O* + O* nothing was followed to the gas. Its products lie where the path ended, which may be far above their lowest places. So the molecule may decompose nearly as fast as it crosses that top.", "At the top of C₂H₃O₂* → CH₃* + CO₂ one of the face's Cu atoms is pulled 3.0 Å out of it. The top's energy includes that, so it isn't the reaction's on a flat face."]}}, "loss_by_H₂O": {"equation": "C₂H₃O₂* + H₂O → AcOH + OH*", "doubts": ["Some of these results are doubtful; see the notes after them."], "reaction_energy_with_the_by_product_in_the_gas_eV": {"r²SCAN+rVV10": 0.68, "rev-vdW-DF2": 0.58, "optB88-vdW": 0.72, "spread": "0.14 eV (21%)"}, "vibrations": "calculated", "log10_rate_per_molecule_per_second": {"r²SCAN+rVV10": [-0.4, 0.9, 1.3], "rev-vdW-DF2": [-1.0, -0.6, -0.3], "optB88-vdW": [-1.1, -0.4, -0.1], "spread": [0.7, 1.5, 1.6]}, "notes_on_the_results": {"doubts": ["This is of H₂O's binding. The face has rearranged under the bound molecule, in that 2 of its Cu–O bonds parted. The binding includes that, and no barrier to it was searched for."]}}}, "SiO₂": {"form": "a layer of C₂H₃O₂ from AcOH, held by O–Si bonds, in place of some of the face's OH (AcOH + OH* → C₂H₃O₂* + H₂O)", "molecules_in_the_cell": 5, "molecules_per_nm2": 3.4, "height_Å": 2.2, "bonds_to_the_face": {"O–Si": {"for_each_molecule": 1.0, "mean_Å": 1.65}}, "hydrogen_bonds": {"the face's O–H to its O": {"for_each_molecule": 0.2, "mean_Å": 1.73}}, "share_of_the_face_hidden_from_above": 0.6, "widest_opening_from_above_Å": 4.5, "widest_opening_with_one_missing_Å": 7.0, "face's_protons_left_in_the_cell": {"O–H": 1}, "energy_of_adding_the_first_eV": {"r²SCAN+rVV10": -0.14, "rev-vdW-DF2": -0.14, "optB88-vdW": -0.2, "HSE06-D3(BJ)": -0.17, "ωB97M-V": -0.16, "spread": "0.06 eV (43%)"}, "loss_by_heat": {"equation": "C₂H₃O₂* + H* → AcOH", "doubts": ["Some of these results are doubtful; see the notes after them."], "reaction_energy_with_the_by_product_in_the_gas_eV": {"r²SCAN+rVV10": 1.58, "rev-vdW-DF2": 1.35, "optB88-vdW": 1.54, "HSE06-D3(BJ)": 1.57, "ωB97M-V": 1.6, "spread": "0.25 eV (16%)"}, "vibrations": "calculated", "log10_rate_per_molecule_per_second": {"r²SCAN+rVV10": [0.2, 3.3, 5.2], "rev-vdW-DF2": [2.6, 4.8, 6.3], "optB88-vdW": [0.8, 3.9, 5.8], "HSE06-D3(BJ)": [0.0, 2.8, 4.6], "ωB97M-V": [0.0, 3.3, 5.2], "spread": [2.6, 2.0, 1.7]}, "notes_on_the_results": {"doubts": ["The step C₂H₃O₂* + H* → AcOH uses up a cell's 1 remaining acidic H, so by itself it can take at most 1 of its 5 molecules, and only thins the layer.", "The layer is crowded, in that its weakest molecule gains 0.3 eV less than a lone one in r²SCAN+rVV10. Any one molecule's loss can relieve that, so a fast loss may only thin the layer."]}}, "loss_by_H₂O": {"equation": "C₂H₃O₂* + H₂O → AcOH + OH*", "doubts": ["Some of these results are doubtful; see the notes after them."], "reaction_energy_with_the_by_product_in_the_gas_eV": {"r²SCAN+rVV10": 0.1, "rev-vdW-DF2": 0.1, "optB88-vdW": 0.23, "HSE06-D3(BJ)": 0.15, "ωB97M-V": 0.18, "spread": "0.13 eV (130%)"}, "vibrations": "calculated", "log10_rate_per_molecule_per_second": {"r²SCAN+rVV10": [2.2, 2.0, 1.9], "rev-vdW-DF2": [1.5, 1.4, 1.3], "optB88-vdW": [1.3, 1.3, 1.2], "HSE06-D3(BJ)": [0.7, 0.7, 0.8], "ωB97M-V": [-0.1, 0.1, 0.3], "spread": [2.3, 1.9, 1.6]}, "notes_on_the_results": {"doubts": ["One of its bonds parts where no saddle was located, so its saddle is that of another stage.", "The layer is crowded, in that its weakest molecule gains 0.3 eV less than a lone one in r²SCAN+rVV10. Any one molecule's loss can relieve that, so a fast loss may only thin the layer."]}}}}, "precursor_on_a_full_layer": {"Cu(111)": {"not_searched": ["The clean face's reaction HfCp₂Cl₂ → C₁₀H₉Cl₂Hf* + H*, by C–H scission wasn't searched here.", "The products of scission of its Hf–Cl bond didn't keep their bonds as DFT relaxed them.", "The products of scission of its Hf–C₅H₅ bond didn't keep their bonds as DFT relaxed them."], "whole_molecule": {"held_by": "no bond or hydrogen bond, going by distances", "shortest_distances_Å": {"its Cl to an inhibitor's H": 2.91}, "height_of_its_Hf_above_the_undisturbed_layer's_highest_heavy_atom_Å": 4.0, "bader_charge_of_the_bound_molecule_e": 0.01, "binding_energy_eV": {"r²SCAN+rVV10": -0.42, "rev-vdW-DF2": -0.37, "optB88-vdW": -0.56, "spread": "0.19 eV (45%)"}, "vibrations": "estimated", "desorption": {"log10_rate_constant_per_second": {"r²SCAN+rVV10": ["at once", "at once", "at once"], "rev-vdW-DF2": ["at once", "at once", "at once"], "optB88-vdW": [12.3, "at once", "at once"]}}}, "fastest_reaction_by_r²SCAN+rVV10_at_250_C": {"equation": "[C₂H₃O₂]* + HfCp₂Cl₂ → Cl* + [C₂H₃O₂]Hf(C₅H₅)₂Cl*, where the inhibitor's group is in square brackets", "doubts": ["Some of these results are doubtful; see the notes after them."], "sort": "an attack at the O that anchors the inhibitor, with a ligand going to the face's Cu", "lengths_at_its_top_Å": {"Hf–Cl, parting": 2.46, "Hf–O, forming": 3.01}, "reaction_energy_eV": {"r²SCAN+rVV10": 0.71, "rev-vdW-DF2": 0.71, "optB88-vdW": 0.29, "spread": "0.42 eV (59%)"}, "vibrations": "estimated", "log10_prefactor_per_second_at_250_C": 12.1, "notes_on_the_results": {"doubts": ["By r²SCAN+rVV10 at 250 °C its product mostly falls back, so its rate rests on the assumed further step, and would be higher if that is quicker.", "Its saddle wasn't followed down to the reactants and the products.", "The search drew one of the face's own Cu atoms 2.2 Å up, and the energies include that. No barrier to that was calculated.", "The search drew one of the face's own Cu atoms 2.6 Å up in the products, and the energies include that. No barrier to that was calculated."]}}}, "SiO₂": {"note": "These take the layer as given, though r²SCAN+rVV10 doesn't show it to stay at 150 or 250 or 350 °C.", "cell": "1.45 nm², with 126 atoms in the slab and its layer, 1×1 k-points and a cutoff of 540 eV", "whole_molecule": {"held_by": "no bond or hydrogen bond, going by distances", "shortest_distances_Å": {"its Cl to an inhibitor's H": 2.65}, "height_of_its_Hf_above_the_undisturbed_layer's_highest_heavy_atom_Å": 0.9, "bader_charge_of_the_bound_molecule_e": 0.02, "binding_energy_eV": {"r²SCAN+rVV10": -0.94, "rev-vdW-DF2": -0.84, "optB88-vdW": -1.17, "HSE06-D3(BJ)": -1.02, "ωB97M-V": -1.05, "spread": "0.33 eV (35%)"}, "vibrations": "estimated", "desorption": {"log10_prefactor_per_second_at_250_C": 17.6, "log10_rate_constant_per_second": {"r²SCAN+rVV10": [7.8, 9.7, 11.0], "rev-vdW-DF2": [8.9, 10.6, 11.7], "optB88-vdW": [5.1, 7.5, 9.1], "HSE06-D3(BJ)": [6.9, 8.9, 10.3], "ωB97M-V": [6.4, 8.6, 10.0], "spread": [3.8, 3.1, 2.6]}}}, "other_reactions": [{"equation": "O–H* + HfCp₂Cl₂ → O–Hf(C₅H₅)₂Cl* + HCl", "doubts": ["Some of these results are doubtful; see the notes after them."], "r²SCAN+rVV10": {"reaction_energy_with_the_by_product_in_the_gas_eV": 1.29}, "notes_on_the_results": {"doubts": ["Its saddle wasn't followed down to the reactants and the products."]}}, {"equation": "O–H* + HfCp₂Cl₂ → O–Hf(C₅H₅)Cl₂* + CpH", "r²SCAN+rVV10": {"reaction_energy_with_the_by_product_in_the_gas_eV": -0.28}}]}}, "precursor_on_a_layer_with_one_molecule_missing": {"Cu(111)": {"doubts": ["Some of these results are doubtful; see the notes after them."], "not_searched": ["The clean face's reaction HfCp₂Cl₂ → C₁₀H₉Cl₂Hf* + H*, by C–H scission wasn't searched here.", "The products of scission of its Hf–C₅H₅ bond didn't keep their bonds as DFT relaxed them."], "whole_molecule": {"held_by": "no bond or hydrogen bond, going by distances", "shortest_distances_Å": {"its Cl to an inhibitor's H": 2.66}, "height_of_its_Hf_above_the_undisturbed_layer's_highest_heavy_atom_Å": 2.3, "bader_charge_of_the_bound_molecule_e": 0.02, "binding_energy_eV": {"r²SCAN+rVV10": -0.68, "rev-vdW-DF2": -0.46, "optB88-vdW": -0.78, "spread": "0.32 eV (47%)"}, "vibrations": "estimated", "desorption": {"log10_prefactor_per_second_at_250_C": 17.6, "log10_rate_constant_per_second": {"r²SCAN+rVV10": [10.8, 12.2, 13.0], "rev-vdW-DF2": ["at once", "at once", "at once"], "optB88-vdW": [9.7, 11.2, 12.3]}}}, "fastest_reaction_by_r²SCAN+rVV10_at_250_C": {"equation": "[C₂H₃O₂]* + HfCp₂Cl₂ → Cl* + [C₂H₃O₂]Hf(C₅H₅)₂Cl*, where the inhibitor's group is in square brackets", "sort": "an attack at the O that anchors the inhibitor, with a ligand going to the face's Cu", "lengths_at_its_top_Å": {"Hf–Cl, parting": 2.44, "Hf–O, forming": 2.64}, "reaction_energy_eV": {"r²SCAN+rVV10": -1.14, "rev-vdW-DF2": -0.86, "optB88-vdW": -1.15, "spread": "0.29 eV (25%)"}, "vibrations": "estimated", "log10_prefactor_per_second_at_250_C": 11.6}, "other_reactions": [{"equation": "HfCp₂Cl₂ → Hf(C₅H₅)₂Cl* + Cl*", "doubts": ["Some of these results are doubtful; see the notes after them."], "r²SCAN+rVV10": {"reaction_energy_eV": 0.52}, "notes_on_the_results": {"doubts": ["At 250 °C its product mostly falls back.", "Its product has a HfC₁₀H₁₀Cl with no bond to the face or the layer. Whether that would stay wasn't calculated.", "The search moved inhibitors by up to 2.1 Å across the face, and the energies include that. No barrier to those moves was calculated, so the layer may block more than this shows."]}}], "notes_on_the_results": {"doubts": ["The search moved inhibitors by up to 2.0 Å across the face, and the energies include that. No barrier to those moves was calculated, so the layer may block more than this shows."]}}, "SiO₂": {"note": "These take the layer as given, though r²SCAN+rVV10 doesn't show it to stay at 150 or 250 or 350 °C.", "cell": "1.45 nm², with 121 atoms in the slab and its layer, 1×1 k-points and a cutoff of 540 eV", "whole_molecule": {"held_by": "hydrogen bonding of its Cl to the face's H", "shortest_distances_Å": {"its Cl to the face's H": 2.27}, "height_of_its_Hf_above_the_undisturbed_layer's_highest_heavy_atom_Å": 0.4, "bader_charge_of_the_bound_molecule_e": 0.04, "binding_energy_eV": {"r²SCAN+rVV10": -0.95, "rev-vdW-DF2": -0.88, "optB88-vdW": -1.21, "HSE06-D3(BJ)": -1.09, "ωB97M-V": -1.07, "spread": "0.33 eV (35%)"}, "vibrations": "estimated", "desorption": {"log10_prefactor_per_second_at_250_C": 17.6, "log10_rate_constant_per_second": {"r²SCAN+rVV10": [7.6, 9.6, 10.9], "rev-vdW-DF2": [8.4, 10.2, 11.4], "optB88-vdW": [4.6, 7.1, 8.8], "HSE06-D3(BJ)": [6.0, 8.3, 9.8], "ωB97M-V": [6.3, 8.5, 9.9], "spread": [3.8, 3.1, 2.6]}}}, "other_reactions": [{"equation": "O–H* + HfCp₂Cl₂ → O–Hf(C₅H₅)Cl₂* + CpH"}, {"equation": "[C₂H₃O₂]* + HfCp₂Cl₂ → Cl* + [C₂H₃O₂]Hf(C₅H₅)₂Cl, where the inhibitor's group is in square brackets"}]}}, "comparison": {"about": "These are calculated steps on ideal slabs, and no forecast of whether or where a film grows, even where the methods agree. A rule that we built on such steps called 22 of 50 published cases of selective deposition rightly (44%), where always saying “no selectivity” gets 25. What follows comes from the same states as the rates above. The precursor's uptake is how often an empty site gains it for at least a second. Where the bound molecule stays that long, every collision is assumed to count, less any that a calculated saddle before that state turns back. Otherwise it's the collisions times the chance of its likeliest reaction that leaves its central atom there. It has a range where a product can fall back or carry that atom off, or where the whole molecule, if it ignored its neighbours, would fill most sites but leaves within a second, as the further step that uses that state up takes a second or no time. Where r²SCAN+rVV10 has a by-product leave within that second, its calculated exit is the further step, and gives no range. By our own criterion the inhibitor stays where a lone molecule takes the layer's form within 100 s at 100 Pa, and then can't return to the gas within a second. A form that loses an H to a metal, or an acidic one to a bare metallic nitride's N or a metal's adsorbed O (whose hop to the metal is assumed), stays instead unless it's over 0.2 eV uphill in free energy, with that H adsorbed or gone as H₂ at 0.1 Pa, and always where we lack the H's energy. The layer is then taken to be complete, unless heat removes one of its molecules, or takes one over the top of a scission on a metal (other than a β hydrogen's), within a second, which may only thin it, and the precursor then has no rate. Nor has it where a form that wouldn't last crosses such a top, or loses one of two fragments other than H, sooner than it returns to the gas. Otherwise, where no form stays the surface is taken to be clean, though a few molecules may still break there, and where only another form does, whose layer wasn't calculated, the precursor has no rate. A layer is full by our own cut-off on what a further molecule gains, and a missing molecule's site is as it was before the inhibitor came. Further bonds, cross-links and reactions of a molecule's leftover ligands are left out, and only a few sorts of loss were searched. A form that has given off a by-product is assumed not to return, though on a hydroxylated oxide it might, by taking a neighbouring OH's proton.", "the_inhibitor's_fate": {"Cu(111)": {"note": "These leave out a possible way of decomposing, which wasn't searched.", "r²SCAN+rVV10": ["stays", "stays", "stays"], "rev-vdW-DF2": ["stays", "stays", "stays but may not fill its layer"], "optB88-vdW": ["stays", "stays", "stays"]}, "SiO₂": {"r²SCAN+rVV10": ["is thinned by heat", "is thinned by heat", "is thinned by heat"], "rev-vdW-DF2": ["is thinned by heat", "is thinned by heat", "is thinned by heat"], "optB88-vdW": ["is thinned by heat", "is thinned by heat", "is thinned by heat"], "HSE06-D3(BJ)": ["stays", "is thinned by heat", "is thinned by heat"], "ωB97M-V": ["is thinned by heat", "is thinned by heat", "is thinned by heat"]}}, "log10_of_the_precursor's_uptake_on_Cu(111)_over_that_on_SiO₂": {"without the inhibitor": {"r²SCAN+rVV10": ["-3.1 to 2.0", "-2.4 to 3.0", "-1.7 to 3.4"], "rev-vdW-DF2": ["-6.3 to 0.6", "-6.2 to 0.8", "-4.9 to 1.0"], "optB88-vdW": ["-9.2 to -0.9", "-8.5 to -0.4", "-7.0 to 0.0"], "spread": [6.1, 6.1, 5.3]}}, "at_250_C": {"the inhibitor": "By r²SCAN+rVV10, on Cu(111) the inhibitor stays, and on SiO₂ it is thinned by heat. On Cu(111) the layer's form lasts only if the H that it loses is carried off. On Cu(111) H₂O removes a better-held molecule of the layer in about 10^-1 s (C₂H₃O₂* + H₂O → AcOH + OH*, +0.7 eV). What that leaves can differ from the calculated gap. On Cu(111) the layer may decompose far sooner than calculated, by a scission that wasn't searched. On SiO₂ heat removes a better-held molecule of the layer in about 10^-3 s (C₂H₃O₂* + H* → AcOH, +1.6 eV), but that uses up the acidic H, and so only thins it. What that leaves can differ from the calculated gap. On SiO₂ H₂O removes a better-held molecule of the layer in very roughly 10^-2 s (C₂H₃O₂* + H₂O → AcOH + OH*, +0.1 eV). What that leaves can differ from the calculated gap.", "without the inhibitor": "By r²SCAN+rVV10, on Cu(111) the precursor is taken up by reacting (HfCp₂Cl₂ → C₁₀H₉Cl₂Hf* + H*, by C–H scission), at about 10^-1 s⁻¹, or at about 10^4 s⁻¹ if the product of another path (HfCp₂Cl₂ → Hf(C₅H₅)₂Cl* + Cl*), which can fall back, is used up at once. On Cu(111) that holds only if the H that it loses doesn't return, which is unlikely unless it reacts further, as the step is uphill in free energy even with that H gone as H₂. On SiO₂ the precursor is taken up by reacting (O–H* + HfCp₂Cl₂ → O–Hf(C₅H₅)₂Cl* + HCl), at about 10^1 s⁻¹. On SiO₂ that reaction may have an easier way than the one that is given, so the rate may be too low. Its calculated uptake is left undecided between the two by all 3 methods."}}}